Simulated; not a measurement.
{"formula": "NaPdF3", "space_group": "P2_1/m", "property": "spin–orbit splittings at the band edges", "method": {"name": "r²SCAN with spin–orbit coupling", "program": "dft", "known_error": "In our tests on 11 semiconductors with no atom heavier than tellurium, r²SCAN's split-off energies were typically 5% under the measured ones (in Carrier and Wei, arXiv:cond-mat/0403409), while its gaps are usually too narrow, and its spin splittings have had only one test against measurement (Sakano et al., arXiv:1205.3005)."}, "notes": ["The bands, and so the gap, were made self-consistent with spin–orbit coupling, with no atom moved.", "The crystal has an inversion, which with time reversal keeps every level twofold, so no band's spins are split.", "Coordinates of k are in the reciprocal axes of the conventional cell."], "caution": "The crystal's structure or ground state is in some doubt; see the notes after the results.", "structure": {"cell": {"a": 3.588, "b": 6.426, "c": 6.214, "beta": 101.61}, "sites": [["Na", "2e", 0.2809, 0.25, 0.571], ["Pd", "2a", 0, 0, 0], ["F", "2e", 0.3219, 0.25, 0.9783], ["F", "4f", 0.1913, 0.5211, 0.3187]], "relaxed_in": "r²SCAN", "starting_structure": "a calculated one from the Alexandria database"}, "values": {"r²SCAN_gap_without_the_coupling_eV": 1.07, "r²SCAN_gap_with_the_coupling_eV": 1.05, "valence_top_at": "zone-boundary point k = (0.5, 0, 0)", "conduction_bottom_at": "near k = (0.19, 0, −0.17)", "valence_spin_splitting_meV": 0, "valence_spin_splitting_coefficient_α_eV_Å": 0, "conduction_spin_splitting_meV": 0, "conduction_spin_splitting_coefficient_α_eV_Å": 0}, "ground_state": {"method": "r²SCAN", "program": "dft", "energy_above_hull_meV_per_atom": 19, "magnetic_order": "none"}, "notes_on_the_results": {"notes": ["Without the coupling, neither edge is a threefold level that lies clear of the other bands, so no split-off energy is given.", "The remaining notes are on the crystal's structure and ground state.", "In our tests on compounds of Rh, Ir, Pd, Pt or Au with oxygen or a halogen, so narrow a gap in r²SCAN was typically 45 to 65% narrower than HSE06's, which may itself be too wide."]}, "run_times": {"this_property": ["r²SCAN+SOC single point with band energies (10 atoms, 60 k-points, with a search for the band edges over many further k-points): 11 s on 16 vCPUs (Intel Xeon)."]}}